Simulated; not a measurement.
{"series": "A free film of α-PbO₂-type (Pbcn) GeO2 with (100) faces, 6 layers of cations thick, at its crystal's own lattice, with n × (H2O taken up) on each face of the cell", "what_changes": "the number n", "about": "These values are gathered from the members' own records, and the series may have further members that aren't given here. A pair of members is compared in the methods that have both. The methods disagree on it if two put it in opposite orders, each by more than any stated margin, and it's otherwise too close to tell if one is within that margin. Signs are counted likewise. A percentage is null where the mean size is within the margin. Agreement between methods doesn't show that they're right.", "quantities": [{"quantity": "the mean surface energy of its two faces, against free H2O at 0 K, in J/m²", "methods_and_checks": ["Single points, in VASP unless another code is named, on r²SCAN+rVV10 structures that the learned potential PET-MAD searched, at 0 K with static nuclei. One-shot HSE06 is HSE06's energy and levels on r²SCAN+rVV10's orbitals, without self-consistency. r²SCAN+rVV10's adsorption energies of water, with no vibrations, against 10 heats measured on oxides' powders: 39% off on average (our mark is 25%), and 10 are too large in size; the changes between them are 59% off (mark 50%), and 26 of 33 go the right way. This missed our marks. r²SCAN+rVV10's adsorption energies of water and ammonia, with no vibrations, against 6 from thermal desorption off single faces of TiO2 and MgO: 24% off on average (our mark is 25%), and 5 are too large in size; the changes between them are 40% off (mark 50%), and 6 of 6 go the right way. This met our marks. r²SCAN+rVV10's surface energies with water, against 7 measured on powders: 62% off on average (our mark is 25%), and 0 are too large in size; the changes between them are 92% off (mark 50%), and 13 of 17 go the right way. This missed our marks. A search with twice the effort, from another seed, found a lower form, by over 0.02 J/m², in 3 of 34 films with an ending or moved ions that keep their phase. The largest gain was 0.09 J/m², or 8% of their mean surface energy. The records give the forms so found, but a film with no such start may have missed as much."], "members": [{"member": "n = 1", "note": "It was cut through a plane of cations, which left at least one face grooved or stepped, with its outer plane only partly filled. Its layers here are equal groups of cations in order of their heights as cut, and one may span two planes. It lies on another cut of the crystal than the one that breaks the fewest bonds, on which it ended higher or left its phase. Like films may lie on either cut, and a difference between them can be mainly due to that. The bare film that its change counts from lies on another cut of the crystal, so that change includes rearranging the film from one cut to the other.", "r²SCAN+rVV10": 0.261, "r²SCAN": 0.06, "PBEsol": -0.008, "LDA": 0.05, "one-shot HSE06": -0.067}, {"member": "n = 3", "note": "Some of its molecules are on no cation, and its levels depend on how those are turned, so they aren't compared.", "r²SCAN+rVV10": -0.692, "r²SCAN": -0.677, "PBEsol": -0.811, "LDA": -1.314, "one-shot HSE06": -0.492}], "agreement": {"margin": 0.02, "all methods": {"on_each_member's_sign": {"agree": 1, "disagree": 1}, "on_each_pair's_order": {"agree": 1, "disagree": 0}}, "r²SCAN against r²SCAN+rVV10": {"on_each_member's_sign": {"agree": 2, "disagree": 0}, "on_each_pair's_order": {"agree": 1, "disagree": 0}, "mean_difference": -0.093, "mean_absolute_difference_as_percent_of_the_mean_size": 22.7, "mean_absolute_difference_in_changes_between_members_as_percent_of_their_mean_size": 22.7}, "PBEsol against r²SCAN+rVV10": {"on_each_member's_sign": {"agree": 1, "disagree": 0, "too_close_to_tell": 1}, "on_each_pair's_order": {"agree": 1, "disagree": 0}, "mean_difference": -0.194, "mean_absolute_difference_as_percent_of_the_mean_size": 40.7, "mean_absolute_difference_in_changes_between_members_as_percent_of_their_mean_size": 15.7}, "LDA against r²SCAN+rVV10": {"on_each_member's_sign": {"agree": 2, "disagree": 0}, "on_each_pair's_order": {"agree": 1, "disagree": 0}, "mean_difference": -0.417, "mean_absolute_difference_as_percent_of_the_mean_size": 87.4, "mean_absolute_difference_in_changes_between_members_as_percent_of_their_mean_size": 43.1}, "one-shot HSE06 against r²SCAN+rVV10": {"on_each_member's_sign": {"agree": 1, "disagree": 1}, "on_each_pair's_order": {"agree": 1, "disagree": 0}, "mean_difference": -0.064, "mean_absolute_difference_as_percent_of_the_mean_size": 55.4, "mean_absolute_difference_in_changes_between_members_as_percent_of_their_mean_size": 55.4}}}, {"quantity": "the film's energy over the compound's usual crystal, against free H2O at 0 K, in meV per cation", "methods_and_checks": ["Single points, in VASP unless another code is named, on r²SCAN+rVV10 structures that the learned potential PET-MAD searched, at 0 K with static nuclei. One-shot HSE06 is HSE06's energy and levels on r²SCAN+rVV10's orbitals, without self-consistency. r²SCAN+rVV10's adsorption energies of water, with no vibrations, against 10 heats measured on oxides' powders: 39% off on average (our mark is 25%), and 10 are too large in size; the changes between them are 59% off (mark 50%), and 26 of 33 go the right way. This missed our marks. r²SCAN+rVV10's adsorption energies of water and ammonia, with no vibrations, against 6 from thermal desorption off single faces of TiO2 and MgO: 24% off on average (our mark is 25%), and 5 are too large in size; the changes between them are 40% off (mark 50%), and 6 of 6 go the right way. This met our marks. r²SCAN+rVV10's surface energies with water, against 7 measured on powders: 62% off on average (our mark is 25%), and 0 are too large in size; the changes between them are 92% off (mark 50%), and 13 of 17 go the right way. This missed our marks. A search with twice the effort, from another seed, found a lower form, by over 0.02 J/m², in 3 of 34 films with an ending or moved ions that keep their phase. The largest gain was 0.09 J/m², or 8% of their mean surface energy. The records give the forms so found, but a film with no such start may have missed as much."], "members": [{"member": "n = 1", "note": "It was cut through a plane of cations, which left at least one face grooved or stepped, with its outer plane only partly filled. Its layers here are equal groups of cations in order of their heights as cut, and one may span two planes. It lies on another cut of the crystal than the one that breaks the fewest bonds, on which it ended higher or left its phase. Like films may lie on either cut, and a difference between them can be mainly due to that. The bare film that its change counts from lies on another cut of the crystal, so that change includes rearranging the film from one cut to the other.", "r²SCAN+rVV10": 168.6, "r²SCAN": 124.5, "PBEsol": 95.8, "LDA": 104.5, "one-shot HSE06": 97.3}, {"member": "n = 3", "note": "Some of its molecules are on no cation, and its levels depend on how those are turned, so they aren't compared.", "r²SCAN+rVV10": -83.2, "r²SCAN": -70.3, "PBEsol": -116.3, "LDA": -256.1, "one-shot HSE06": -14.9}], "agreement": {"margin": 3.0, "all methods": {"on_each_member's_sign": {"agree": 2, "disagree": 0}, "on_each_pair's_order": {"agree": 1, "disagree": 0}}, "r²SCAN against r²SCAN+rVV10": {"on_each_member's_sign": {"agree": 2, "disagree": 0}, "on_each_pair's_order": {"agree": 1, "disagree": 0}, "mean_difference": -15.6, "mean_absolute_difference_as_percent_of_the_mean_size": 22.6, "mean_absolute_difference_in_changes_between_members_as_percent_of_their_mean_size": 22.6}, "PBEsol against r²SCAN+rVV10": {"on_each_member's_sign": {"agree": 2, "disagree": 0}, "on_each_pair's_order": {"agree": 1, "disagree": 0}, "mean_difference": -52.9, "mean_absolute_difference_as_percent_of_the_mean_size": 42.1, "mean_absolute_difference_in_changes_between_members_as_percent_of_their_mean_size": 15.8}, "LDA against r²SCAN+rVV10": {"on_each_member's_sign": {"agree": 2, "disagree": 0}, "on_each_pair's_order": {"agree": 1, "disagree": 0}, "mean_difference": -119.0, "mean_absolute_difference_as_percent_of_the_mean_size": 94.1, "mean_absolute_difference_in_changes_between_members_as_percent_of_their_mean_size": 43.2}, "one-shot HSE06 against r²SCAN+rVV10": {"on_each_member's_sign": {"agree": 2, "disagree": 0}, "on_each_pair's_order": {"agree": 1, "disagree": 0}, "mean_difference": -1.5, "mean_absolute_difference_as_percent_of_the_mean_size": 55.4, "mean_absolute_difference_in_changes_between_members_as_percent_of_their_mean_size": 55.4}}}, {"quantity": "the energy of the change from the bare film, against free H2O at 0 K, in eV for each (H2O taken up)", "methods_and_checks": ["Single points, in VASP unless another code is named, on r²SCAN+rVV10 structures that the learned potential PET-MAD searched, at 0 K with static nuclei. One-shot HSE06 is HSE06's energy and levels on r²SCAN+rVV10's orbitals, without self-consistency. r²SCAN+rVV10's adsorption energies of water, with no vibrations, against 10 heats measured on oxides' powders: 39% off on average (our mark is 25%), and 10 are too large in size; the changes between them are 59% off (mark 50%), and 26 of 33 go the right way. This missed our marks. r²SCAN+rVV10's adsorption energies of water and ammonia, with no vibrations, against 6 from thermal desorption off single faces of TiO2 and MgO: 24% off on average (our mark is 25%), and 5 are too large in size; the changes between them are 40% off (mark 50%), and 6 of 6 go the right way. This met our marks. r²SCAN+rVV10's surface energies with water, against 7 measured on powders: 62% off on average (our mark is 25%), and 0 are too large in size; the changes between them are 92% off (mark 50%), and 13 of 17 go the right way. This missed our marks. A search with twice the effort, from another seed, found a lower form, by over 0.02 J/m², in 3 of 34 films with an ending or moved ions that keep their phase. The largest gain was 0.09 J/m², or 8% of their mean surface energy. The records give the forms so found, but a film with no such start may have missed as much."], "members": [{"member": "n = 1", "note": "It was cut through a plane of cations, which left at least one face grooved or stepped, with its outer plane only partly filled. Its layers here are equal groups of cations in order of their heights as cut, and one may span two planes. It lies on another cut of the crystal than the one that breaks the fewest bonds, on which it ended higher or left its phase. Like films may lie on either cut, and a difference between them can be mainly due to that. The bare film that its change counts from lies on another cut of the crystal, so that change includes rearranging the film from one cut to the other.", "r²SCAN+rVV10": -2.921, "r²SCAN": -2.782, "PBEsol": -2.602, "LDA": -2.961, "one-shot HSE06": -2.711}, {"member": "n = 3", "note": "Some of its molecules are on no cation, and its levels depend on how those are turned, so they aren't compared.", "r²SCAN+rVV10": -1.477, "r²SCAN": -1.317, "PBEsol": -1.292, "LDA": -1.708, "one-shot HSE06": -1.128}], "agreement": {"margin": 0.03, "all methods": {"on_each_member's_sign": {"agree": 2, "disagree": 0}, "on_each_pair's_order": {"agree": 1, "disagree": 0}}, "r²SCAN against r²SCAN+rVV10": {"on_each_member's_sign": {"agree": 2, "disagree": 0}, "on_each_pair's_order": {"agree": 1, "disagree": 0}, "mean_difference": 0.149, "mean_absolute_difference_as_percent_of_the_mean_size": 6.8, "mean_absolute_difference_in_changes_between_members_as_percent_of_their_mean_size": 1.5}, "PBEsol against r²SCAN+rVV10": {"on_each_member's_sign": {"agree": 2, "disagree": 0}, "on_each_pair's_order": {"agree": 1, "disagree": 0}, "mean_difference": 0.252, "mean_absolute_difference_as_percent_of_the_mean_size": 11.5, "mean_absolute_difference_in_changes_between_members_as_percent_of_their_mean_size": 9.3}, "LDA against r²SCAN+rVV10": {"on_each_member's_sign": {"agree": 2, "disagree": 0}, "on_each_pair's_order": {"agree": 1, "disagree": 0}, "mean_difference": -0.135, "mean_absolute_difference_as_percent_of_the_mean_size": 6.2, "mean_absolute_difference_in_changes_between_members_as_percent_of_their_mean_size": 13.2}, "one-shot HSE06 against r²SCAN+rVV10": {"on_each_member's_sign": {"agree": 2, "disagree": 0}, "on_each_pair's_order": {"agree": 1, "disagree": 0}, "mean_difference": 0.28, "mean_absolute_difference_as_percent_of_the_mean_size": 12.7, "mean_absolute_difference_in_changes_between_members_as_percent_of_their_mean_size": 9.6}}}, {"quantity": "the mean surface stress, in N/m", "methods_and_checks": ["Single points, in VASP unless another code is named, on r²SCAN+rVV10 structures that the learned potential PET-MAD searched, at 0 K with static nuclei. One-shot HSE06 is HSE06's energy and levels on r²SCAN+rVV10's orbitals, without self-consistency. It hasn't been checked against measurements. A search with twice the effort, from another seed, found a lower form, by over 0.02 J/m², in 3 of 34 films with an ending or moved ions that keep their phase. The largest gain was 0.09 J/m², or 8% of their mean surface energy. The records give the forms so found, but a film with no such start may have missed as much."], "members": [{"member": "n = 1", "note": "It was cut through a plane of cations, which left at least one face grooved or stepped, with its outer plane only partly filled. Its layers here are equal groups of cations in order of their heights as cut, and one may span two planes. It lies on another cut of the crystal than the one that breaks the fewest bonds, on which it ended higher or left its phase. Like films may lie on either cut, and a difference between them can be mainly due to that. The bare film that its change counts from lies on another cut of the crystal, so that change includes rearranging the film from one cut to the other.", "r²SCAN+rVV10": -2.32}, {"member": "n = 3", "note": "Some of its molecules are on no cation, and its levels depend on how those are turned, so they aren't compared.", "r²SCAN+rVV10": -3.18}]}]}